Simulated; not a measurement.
{"formula": "GaAl", "space_group": "P-1", "property": "orbital make-up of the electronic states", "method": {"name": "r²SCAN, with Löwdin's projections of the states", "program": "our DFT code", "known_error": "In our tests on 61 crystals, our DFT code and VASP agreed within 0.05 eV on a centre and 1 point on a share nine times in ten, but another choice of orbitals often changes a share by 10 to 60% of itself, and typically moves a centre by 0.1 eV, or by 0.3 for an early metal's d and 0.7 for a metal's p."}, "notes": ["Our DFT code projects the states on free atoms' orbitals, made orthogonal by Löwdin's method, and our own script averages over energy, so counts and shares are approximate.", "A shell's centre is the mean energy of the middle 80% of its filled states, over all its element's atoms, and its marks are the means around their 10% and 90% points. Its count includes its share of the bonds, so a formally empty shell has one too.", "Energies are from the Fermi level, and states are counted down to −17 eV. A shell may have gaps between its marks, so its centre is a mean and needn't be a level. Weight in a distant band can pull a mark far out, and the centre too.", "Densities of states are of both spins, and are converged to about 5%, except beside narrow peaks and in dips. Those at the Fermi level are averaged over about 0.1 eV, so beside a steep edge they take in its tail.", "The rest of the states lies in shells that aren't named, such as most elements' outer s, or in no orbital, as between the atoms.", "The remaining notes are on the crystal's structure and ground state.", "The crystal's structure is within 0.1 Å of space group C2/m."], "structure": {"cell": {"a": 2.9, "b": 4.835, "c": 5.014, "alpha": 100.01, "beta": 106.4, "gamma": 90.45}, "sites": [["Ga", "2i", 0.1211, 0.3618, 0.2427], ["Al", "2i", 0.3722, 0.1331, 0.7452]], "relaxed_in": "r²SCAN", "starting_structure": "a calculated one from the Alexandria database"}, "values": {"filled_shells": {"Ga 4s": {"electrons_per_atom": 1.2, "centre_eV": -5.56, "lower_mark_eV": -10.5, "upper_mark_eV": -1.0}, "Ga 4p": {"electrons_per_atom": 2.0, "centre_eV": -4.52, "lower_mark_eV": -9.4, "upper_mark_eV": -0.9}, "Al 3p": {"electrons_per_atom": 1.9, "centre_eV": -4.84, "lower_mark_eV": -9.8, "upper_mark_eV": -0.9}}, "states_at_the_fermi_level_per_eV_per_atom": 0.37, "mean_states_per_eV_per_atom_in_ranges_from_the_fermi_level": {"−1.5 to 0 eV": 0.34, "−0.3 to 0 eV": 0.35, "0 to 0.3 eV": 0.37, "0 to 1.5 eV": 0.38}, "shares_at_the_fermi_level_percent": {"Ga 4p": 33, "Al 3p": 30, "Ga 4s": 16, "the rest": 21}, "states_at_the_fermi_level_per_eV_per_atom_of_its_element": {"Ga 4s": 0.12, "Ga 4p": 0.24, "Al 3p": 0.22}}, "ground_state": {"method": "r²SCAN", "program": "our DFT code", "energy_above_hull_meV_per_atom": 92, "magnetic_order": "none"}, "notes_on_the_results": {"notes": ["Within 1.5 eV of the Fermi level the density of states, per eV and atom and averaged over about 0.1 eV, is highest (0.40) at +1.15 eV. Within 1.5 eV of the Fermi level it is lowest (0.33) at −0.40 eV."]}, "run_times": {"this_property": ["Our DFT code, r²SCAN single point with density of states (4 atoms, 832 k-points, 4,704-point k-mesh for the density of states): 22 s on 16 vCPUs (Intel Xeon)."]}}